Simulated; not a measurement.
{"formula": "V4W3Al", "space_group": "Pmmm", "property": "magnetic ground state among collinear orders", "method": {"name": "r²SCAN", "program": "dft", "known_error": "On metals of V to Ni other than oxides and halides in our tests, it told rightly whether a magnet has a net moment or is an antiferromagnet in 82 of 96, made strong magnets' net moments 14% too large on average, and gave moments to 13 of 22 that have no magnetic order. Its competing phases and elements may have used any of our builds. Put on one zero, their energies agreed within 0.13 meV per atom in nine of ten, but about one magnetic run in fifty ended in another state."}, "notes": ["The moments are spins alone, and a site's is that within a sphere whose radius is about 0.4 of its atom's shortest bond.", "A label such as V2 counts that element's sites, in the structure's order.", "Plain r²SCAN's moments in the antiferromagnetic metals that we tested were about right where the measured ones are large, but 1 to 2 μB too high where those are about 2 μB or less. Plain r²SCAN also gives moments, small or large, to many metals that have no magnetic order."], "caution": "Some of these results are doubtful; see the notes after them.", "structure": {"cell": {"a": 3.106, "b": 4.284, "c": 8.651}, "sites": [["V", "1a", 0, 0, 0], ["V", "1c", 0, 0, 0.5], ["V", "2r", 0, 0.5, 0.246], ["W", "1f", 0.5, 0.5, 0], ["W", "2s", 0.5, 0, 0.2578], ["Al", "1h", 0.5, 0.5, 0.5]], "relaxed_in": "r²SCAN", "starting_structure": "a calculated one from the Alexandria database"}, "values": {"magnetic_order": "antiferromagnetic", "kind_of_order_is_decided_in_this_method": false, "net_moment_μB_per_formula_unit": 0.0, "site_moments_μB": {"V2": [0.37, -0.37], "V3": [0.11, -0.11]}, "list_of_orders": [{"order": "the ground state's order (spins opposed in all of the V2–V2 pairs at 3.10 Å and all at 8.66 Å)", "energy_meV_per_magnetic_atom": -1.0}, {"order": "no moments", "energy_meV_per_magnetic_atom": 0}]}, "ground_state": {"method": "r²SCAN", "program": "dft", "energy_above_hull_meV_per_atom": 51}, "notes_on_the_results": {"notes": ["By their coarse meshes of k-points, the list's energies can be several meV off.", "The magnetic order is undecided, since the lowest states are too close to rank with confidence. The values are for one of them. Spins are opposed in all of the V2–V2 pairs at 3.11 Å and in none at 4.28 Å. The spins form alternating (101) layers, 2.9 Å apart. Only some starts reach its moments, and DFT often gives such a metal moments that the real one lacks, so this one's may not be real.", "This is the lowest state found from 12 collinear starts. The list's distances and energies, per magnetic atom, are from rougher runs with fewer k-points, on the structure relaxed from parallel spins. With the two compared states relaxed and with the full k-points, this state lies 0.8 meV per magnetic atom below the state without moments. The atoms that count as magnetic here are 1/4 of the V.", "Its bands and formation energy have no values with spin–orbit coupling, since the further runs for that didn't find the crystal's magnetic state again."]}}